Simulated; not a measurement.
{"subject": "Diffusion of one Pd adatom at an A step (with a square microfacet) of fcc Co(111)", "series": ["Adatoms at an A step (with a square microfacet) of fcc Co(111), in which the adatom changes", "Pd adatoms at an A step (with a square microfacet) of metals' close-packed faces, in which the substrate's metal changes"], "substrate": "The cell has Co₈₀ and one adatom, in 10.06 × 10.37 Å at 90°, and is 24.0 Å high. It was cut from the fcc crystal (a = 3.557 Å in RPBE), with close-packed rows along x, and its lowest 40 atoms are held. The slab is the vicinal (3 2 2) face, whose straight steps have no kinks and lie only four or five rows apart. In RPBE the slab's moments of over 0.3 μB are all parallel. The clean slab was relaxed in each semilocal method, also from one random shake, which found nothing lower by over 0.02 eV. No other reconstruction was tried, whatever the real face does.", "method": {"RPBE": "Plane-wave PAW in the DFT code, with a cutoff of 420 eV (the middle of a smooth one), 3 × 3 k-points centred on Γ, Gaussian smearing of 0.15 eV extrapolated to zero, and a dipole correction. Spin is collinear, with a free moment. Each site and saddle is converged to 0.03 eV/Å on DFT's own forces, and each saddle's DFT curvature along its path is negative or nearly zero, unless a doubt says otherwise. Forces had an SCF tolerance of 1e-6 eV an atom, which is looser than the default. Each energy had the default, and the program's search for lower electronic states. In a magnetic slab that search keeps the order of the slab's moments.", "r²SCAN+rVV10": "Converged in the same way at its own lattice constant (-1.5%), with a cutoff of 510 eV. It had a search of its own, from RPBE's paths.", "search": "The learned potential PET-OMat-S v1.0.0 and then PET-MAD-S v1.6.0, corrected to this case's 45 RPBE points, proposed the structures. From 17 unlike places it found 6 sites and traced 8 paths between sites, and 3 exchanges with one surface atom, of which DFT followed the lowest if it came within about 0.6 eV of the hops. Every energy here is DFT's, but which sites a saddle joins, and the stability of each point in other directions, rest on that corrected potential.", "left_out": "The energies have no zero-point or thermal part, and no spin–orbit coupling. The cell is neutral, and the surface has no defects but those named."}, "known_errors": ["Against 5 measured barriers along steps, r²SCAN+rVV10's median error is 35% (0.27 eV), and against 10 measured Ehrlich–Schwoebel barriers it is 0.15 eV (120% of their mean size), with 0.68 eV the worst. PBEsol's are 39% and 136%, and RPBE's 30% and 98%. Always guessing the median measured value would err by 18% and 0.05 eV (44%), so both miss our marks. It was noticed afterwards that one measured descent probably counts from a trap at the step's brink. Counted so, r²SCAN+rVV10's median error falls to 0.10 eV (85%), which still misses. Real steps have kinks, at which descent can be easier. On flat faces, mostly of metals, r²SCAN+rVV10's barriers have a median error of 26% against 87 measurements, which misses our mark of 20%.", "Against 26 measured adsorption energies of metal atoms, nearly all on metals, r²SCAN+rVV10's median error is 26% (0.53 eV; always guessing the measured median gives 15%), and it binds too strongly in 21. That misses our mark of 10%.", "A harder search from other starts, begun on another potential, was made for 7 random cases of this sort (1 slower one had not ended, and may do worse). It changed none of 27 barriers by over 0.03 eV, and 1 more had a value in only one of the searches. Rearranged structures are only met by chance, and it met one over 0.1 eV below the usual search's lowest in none of those cases.", "In 4 random cases at steps, one more layer with a finer k-mesh and more vacuum changed barriers by a mean of 0.02 eV (4% of their mean size) and at most 0.05 eV, and adsorption energies by a mean of 0.01 eV (1% or less of their mean size) and at most 0.01 eV. It changed one case's Ehrlich–Schwoebel barriers by more, from +0.09 to -0.06 eV by a hop, and from -0.07 to -0.16 by exchange. Wider terraces weren't tried. "], "meanings": "An adsorption energy is from the clean slab and the free atom, and is negative where the atom binds. The terrace's hop runs along the step, between the first and second rows behind the edge's own. A barrier for descending counts from the lowest site at the brink, or from the terrace's if the brink has none. An Ehrlich–Schwoebel barrier is the descent's saddle less that of the terrace's hop. In an exchange the adatom takes the place of an atom of the edge, and pushes it out to the step's foot. Exchange on the terrace and along the foot isn't covered, though on some (100) faces it is the terrace's easier move.", "energies_eV": {"barrier for hopping on the terrace": {"RPBE": 0.107, "r²SCAN+rVV10": 0.106}, "barrier for hopping along the step's foot": {"RPBE": 0.304, "r²SCAN+rVV10": 0.376}, "barrier for descending by a hop": {"RPBE": 0.576, "r²SCAN+rVV10": 0.699}, "Ehrlich–Schwoebel barrier, by a hop": {"RPBE": 0.41, "r²SCAN+rVV10": 0.536}, "barrier for descending by exchange": {"RPBE": 0.37, "r²SCAN+rVV10": 0.224}, "Ehrlich–Schwoebel barrier, by exchange": {"RPBE": 0.204, "r²SCAN+rVV10": 0.061}, "energy at the step's foot, from the terrace": {"RPBE": -0.69, "r²SCAN+rVV10": -0.852}, "adsorption energy at the step's foot": {"RPBE": -3.58, "r²SCAN+rVV10": -4.74}}, "rates_per_second": {"about": "At 25, 100, 250 and 400 °C, for crossing one copy of that saddle from the site that its barrier counts from, by transition-state theory with no tunnelling or recrossing. Every method takes RPBE's prefactors, which treat the adatom alone, on a held slab, as a quantum harmonic oscillator. The prefactors haven't been checked against measurements, and an error of 0.1 eV in a barrier changes a rate 49-fold at 25 °C and 5.6-fold at 400 °C.", "hopping on the terrace": {"prefactor": "1.6e12, 1.6e12, 1.6e12, 1.6e12 (from vibrations of 1.8, 2.1 and 4.7 THz at the site, and 2.4 and 4.7 THz across the saddle)", "RPBE": "2.5e10, 5.9e10, 1.5e11, 2.6e11", "r²SCAN+rVV10": "2.6e10, 6.0e10, 1.6e11, 2.6e11"}, "hopping along the step's foot": {"prefactor": "2.8e12, 2.8e12, 2.8e12, 2.8e12 (from vibrations of 2.5, 3.1 and 4.2 THz at the site, and 2.6 and 4.4 THz across the saddle)", "RPBE": "2.0e7, 2.2e8, 3.3e9, 1.5e10", "r²SCAN+rVV10": "1.2e6, 2.3e7, 6.7e8, 4.3e9"}, "descending by a hop": {"prefactor": "1.8e12, 1.8e12, 1.8e12, 1.8e12 (from vibrations of 2.0, 2.2 and 4.8 THz at the site, and 2.5 and 4.6 THz across the saddle)", "RPBE": "3.3e2, 3.0e4, 5.1e6, 8.8e7", "r²SCAN+rVV10": "2.8e0, 6.6e2, 3.4e5, 1.1e7"}, "descending by exchange": {"prefactor": "1.6e12, 1.6e12, 1.6e12, 1.6e12 (assumed to be that for hopping on the terrace, so these rates may be tenfold off or more)", "RPBE": "9.1e5, 1.6e7, 4.5e8, 2.8e9", "r²SCAN+rVV10": "2.7e8, 1.5e9, 1.1e10, 3.4e10"}}, "sites_and_saddles_in_RPBE": {"terrace site": {"nearest_neighbours_A": "1 Co at 2.47, 1 Co at 2.48, 1 Co at 2.50", "distance_beyond_the_edge's_row_A": -2.76, "height_over_the_edge's_row_A": 2.03, "most_displaced_atom_of_the_slab": "Co, by 0.07 Å", "adatom's_Bader_charge_e": -0.24, "adatom's_Hirshfeld_moment_muB_along_the_top_layer's": 0.36, "change_in_the_work_function_eV": -0.26, "atoms_around_the_adatom_A": "Pd 0.00 0.00 0.00; Co 1.32 -1.05 -1.81; Co -1.32 -1.05 -1.81; Co 0.00 1.16 -2.22; Co 0.00 -3.08 -1.42; Co 2.51 1.11 -2.23; Co -2.52 1.11 -2.23; Co 0.00 -0.72 -3.89"}, "saddle on the terrace": {"energy_over_the_terrace_site_eV": 0.107, "nearest_neighbours_A": "2 Co at 2.44, 1 Co at 2.72", "distance_beyond_the_edge's_row_A": -3.29, "height_over_the_edge's_row_A": 2.05, "most_displaced_atom_of_the_slab": "Co, by 0.10 Å", "adatom's_Bader_charge_e": -0.24, "adatom's_Hirshfeld_moment_muB_along_the_top_layer's": 0.33, "change_in_the_work_function_eV": -0.26, "adatom's_rough_share_of_the_motion_along_the_path": 0.93, "atoms_around_the_adatom_A": "Pd 0.00 0.00 0.00; Co 0.47 -1.63 -1.75; Co -0.87 0.64 -2.19; Co 1.66 0.57 -2.08; Co -2.05 -1.52 -1.68; Co 0.43 2.72 -2.58; Co 2.96 -1.56 -1.74; Co -0.82 -3.66 -1.36; Co -3.36 0.59 -2.16; Co -0.83 -1.25 -3.82"}, "site at the brink": {"energy_over_the_terrace_site_eV": -0.059, "nearest_neighbours_A": "3 Co at 2.48", "distance_beyond_the_edge's_row_A": -0.67, "height_over_the_edge's_row_A": 2.0, "most_displaced_atom_of_the_slab": "Co, by 0.08 Å", "adatom's_Bader_charge_e": -0.29, "adatom's_Hirshfeld_moment_muB_along_the_top_layer's": 0.34, "change_in_the_work_function_eV": -0.18, "atoms_around_the_adatom_A": "Pd 0.00 0.00 0.00; Co 0.00 1.09 -2.22; Co -1.31 -1.10 -1.80; Co 1.31 -1.10 -1.80; Co -2.51 1.02 -2.20; Co 2.51 1.02 -2.20; Co 0.00 -0.81 -3.85"}, "saddle of the descent by a hop": {"energy_over_the_terrace_site_eV": 0.517, "nearest_neighbours_A": "2 Co at 2.41", "distance_beyond_the_edge's_row_A": 1.08, "height_over_the_edge's_row_A": 1.73, "most_displaced_atom_of_the_slab": "Co, by 0.06 Å", "adatom's_Bader_charge_e": -0.22, "adatom's_Hirshfeld_moment_muB_along_the_top_layer's": 0.35, "change_in_the_work_function_eV": -0.14, "adatom's_rough_share_of_the_motion_along_the_path": 0.96, "atoms_around_the_adatom_A": "Pd 0.00 0.00 0.00; Co 1.31 0.72 -1.89; Co -1.31 0.72 -1.89; Co 0.00 2.79 -2.27; Co 1.26 -1.18 -3.47; Co -1.27 -1.18 -3.47; Co 0.00 0.96 -3.94"}, "saddle of the descent by exchange": {"energy_over_the_terrace_site_eV": 0.311, "nearest_neighbours_A": "1 Co at 2.45, 1 Co at 2.52, 1 Co at 2.58, 1 Co at 2.70", "distance_beyond_the_edge's_row_A": -0.52, "height_over_the_edge's_row_A": 1.54, "most_displaced_atom_of_the_slab": "Co, by 1.26 Å, with its neighbours 1 Co at 2.20, 1 Co at 2.33, 1 Pd at 2.45, 1 Co at 2.53, 1 Co at 2.56 Å", "adatom's_Bader_charge_e": -0.37, "adatom's_Hirshfeld_moment_muB_along_the_top_layer's": 0.33, "change_in_the_work_function_eV": -0.13, "adatom's_rough_share_of_the_motion_along_the_path": 0.21, "atoms_around_the_adatom_A": "Pd 0.00 0.00 0.00; Co 0.77 -1.91 -1.33; Co -1.10 1.37 -1.81; Co 1.40 1.29 -1.75; Co -2.22 -0.75 -1.35; Co 2.77 -0.71 -1.34; Co -1.09 -0.57 -3.42; Co 1.37 -0.57 -3.39; Co 0.15 3.44 -2.23; Co 0.15 1.57 -3.88"}, "site at the step's foot": {"energy_over_the_terrace_site_eV": -0.69, "nearest_neighbours_A": "4 Co at 2.58, 1 Co at 2.63", "distance_beyond_the_edge's_row_A": 2.26, "height_over_the_edge's_row_A": 0.2, "most_displaced_atom_of_the_slab": "Co, by 0.03 Å", "adatom's_Bader_charge_e": -0.31, "adatom's_Hirshfeld_moment_muB_along_the_top_layer's": 0.34, "change_in_the_work_function_eV": -0.09, "atoms_around_the_adatom_A": "Pd 0.00 0.00 0.00; Co 1.29 0.28 -2.21; Co -1.29 0.28 -2.21; Co 1.27 2.16 -0.62; Co -1.28 2.16 -0.62; Co 0.00 -1.86 -1.86; Co 0.00 2.42 -2.68; Co -2.52 -1.86 -1.86; Co 2.52 -1.86 -1.86"}, "saddle along the step's foot": {"energy_over_the_terrace_site_eV": -0.386, "nearest_neighbours_A": "1 Co at 2.46, 1 Co at 2.58, 1 Co at 2.62, 1 Co at 2.63", "distance_beyond_the_edge's_row_A": 2.66, "height_over_the_edge's_row_A": 0.09, "most_displaced_atom_of_the_slab": "Co, by 0.17 Å", "adatom's_Bader_charge_e": -0.27, "adatom's_Hirshfeld_moment_muB_along_the_top_layer's": 0.32, "change_in_the_work_function_eV": -0.11, "adatom's_rough_share_of_the_motion_along_the_path": 0.92, "atoms_around_the_adatom_A": "Pd 0.00 0.00 0.00; Co -0.01 0.75 -2.35; Co -0.01 2.50 -0.64; Co 1.26 -1.42 -1.80; Co -1.28 -1.42 -1.80; Co 2.50 0.70 -2.16; Co -2.52 0.70 -2.16; Co 2.50 2.59 -0.60; Co -2.52 2.59 -0.60; Co -0.01 -3.56 -1.41; Co -0.01 -1.14 -3.94; Co 1.26 2.85 -2.67; Co -1.28 2.85 -2.67"}}, "clean_surface": {"work_function_eV": {"RPBE": 4.56, "r²SCAN+rVV10": 4.88}, "largest_Hirshfeld_moment_of_an_atom_muB": {"RPBE": 1.95, "r²SCAN+rVV10": 1.96}}, "free_atom": {"moment_muB": {"RPBE": 0.0, "r²SCAN+rVV10": 0.0}}, "run_times": ["r²SCAN+rVV10 relaxation of a bulk metal in the DFT code (1 atoms): 13 s on 8 vCPUs (AMD EPYC).", "r²SCAN+rVV10 relaxation of a clean slab (80 atoms): 780 s on 16 vCPUs (AMD EPYC).", "RPBE relaxation of a bulk metal in the DFT code (1 atoms): 6 s on 8 vCPUs (AMD EPYC).", "RPBE relaxation of a clean slab, 2 runs (80 atoms): 115 to 316 s each on 16 vCPUs (AMD EPYC, AMD EPYC 9755).", "search for sites and paths on the learned potential PET-OMat-S v1.0.0 (81 atoms): 426 s on 8 vCPUs (Intel Xeon).", "RPBE single points that steer the search in the DFT code, 13 runs (81 atoms): 15 to 26 s each on one H100.", "search for sites and paths on the learned potential PET-MAD-S v1.6.0, corrected to the DFT points so far (81 atoms): 483 s on 16 vCPUs (AMD EPYC).", "search for sites and paths on the learned potential PET-MAD-S v1.6.0, corrected to the DFT points so far, 7 runs (81 atoms): 166 to 958 s each on 8 vCPUs (AMD EPYC, Intel Xeon).", "RPBE points that settle a minimum, and its search for lower states, in the DFT code, 4 runs (81 atoms): 36 to 44 s each on one H100.", "RPBE points that settle a saddle, and its search for lower states, in the DFT code, 4 runs (81 atoms): 41 to 65 s each on one H100.", "RPBE single point of a clean slab, with the search for lower states, in the DFT code (80 atoms): 1,162 s on 16 vCPUs (Intel Xeon).", "RPBE states of a free atom in the DFT code (1 atoms): 18 s on 8 vCPUs (AMD EPYC).", "RPBE single points for the adatom's vibrations in the DFT code, 6 runs (81 atoms): 26 to 31 s each on one H100.", "r²SCAN+rVV10 single point of a clean slab, with the search for lower states, in the DFT code (80 atoms): 1,119 s on 16 vCPUs (AMD EPYC).", "r²SCAN+rVV10 states of a free atom in the DFT code (1 atoms): 108 s on 8 vCPUs (AMD EPYC).", "r²SCAN+rVV10 points that settle a minimum, and its search for lower states, in the DFT code, 5 runs (81 atoms): 43 to 69 s each on one H100.", "r²SCAN+rVV10 points that settle a saddle, and its search for lower states, in the DFT code, 4 runs (81 atoms): 63 to 95 s each on one H100.", "r²SCAN+rVV10 single points that steer the search in the DFT code (81 atoms): 22 s on one H100."]}